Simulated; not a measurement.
{"material": "amorphous SiO₂/largely crystalline HfO₂ with an oxide layer of 75% In and 25% Mg", "family": "dipole layers between amorphous silica and largely crystalline hafnia", "design": {"dopant": "Mg", "codopant": "In", "share": 75}, "added_cations_1e14_per_cm2": {"In": 5.44, "Mg": 1.81}, "method": "Learned potentials made this structure. NEP89 quenched the two films, and PET-MAD relaxed them, and then, with every mass set to 25 u, melted the middle of the stack at 5000 K, held it at 3200 K for 4.5 ps, cooled it to 1400 K in 9 ps and then to 100 K, and relaxed it. r²SCAN at 500 eV (PAW, Γ point, dipole correction) then relaxed it for up to 12 steps, towards 0.12 eV/Å. Atoms tagged 0 stayed where the potentials put them, and those tagged 2 moved as one body. The undoped stacks' and crystalline oxides' values were calculated beforehand in the DFT code, with the same PAW files. A threshold shift is the vacuum step of a blank, which is the same stack with a layer of HfO₂, less this stack's.", "check_against_measurements": "This method missed its check: for six elements, differences between mean shifts were 0.32 V off, where 0.25 was allowed and predicting no change gives 0.44. That supports a large change's direction, and not its size. The other quantities are unchecked. No measured shift was compared for In.", "limits": "There is no silicon channel, gate metal or fixed charge, and the layer was put at the interface by hand. The potentials have no explicit long-range electrostatics. PET-MAD's energies favour large dipoles more than r²SCAN's do, so it probably exaggerates differences between layers. The slab's free faces can set its gap. The melt's height is fixed by an assumed volume for each oxide, which the added thickness mostly repeats.", "note": "This is one small glass. Its step scatters from glass to glass by 0.6 to 1.2 V, depending on the layer, so only the mean of many is a prediction. A state's shares are as the DFT code divides it among the atoms, and another division would give other shares.", "zero_of_the_shifts": "The blank only adds HfO₂ to HfO₂, which should shift nothing, yet its vacuum step lies 0.26 ± 0.05 V from that of the stack with no layer, for an unknown cause. So the zero of these shifts is unsure by about that much, and those from the blank were mostly more negative than the measured ones.", "threshold_shift_of_all_cells_V": {"mean": -0.276, "standard_error": 0.065, "cells": 128, "mean_from_the_stack_with_no_layer": -0.012}, "r2SCAN": {"vacuum_step_hafnia_less_silica_eV": -1.327, "slab_gap_eV": 3.355, "highest_filled_state_shares": {"O": 0.95, "Si": 0.0, "Hf": 0.05, "In": 0.0, "Mg": 0.0}, "lowest_empty_state_shares": {"O": 0.55, "Si": 0.03, "Hf": 0.05, "In": 0.34, "Mg": 0.03}, "threshold_shift_V": -0.617, "largest_force_left_eV_per_angstrom": 0.107, "dopants": {"In": {"effective_coordination_number": 4.45, "oxygen_bond_angstrom": 2.111, "share_of_its_oxygens_on_Si": 0.42, "share_of_its_oxygens_on_Hf": 0.53}, "Mg": {"effective_coordination_number": 3.95, "oxygen_bond_angstrom": 2.028, "share_of_its_oxygens_on_Si": 0.22, "share_of_its_oxygens_on_Hf": 0.67}}, "Si_O_Si_bridges": 44, "oxygens_on_one_Si": 8, "O_O_bonds": 0}, "structure_from_the_learned_potentials": {"cell_angstrom": [10.5, 10.5, 29.0], "elements": "O O O O O Si Si O Si Si Si Si O O O O O O Si O O O Si O Si Si O Si Si O O O O O O Si O O O O Si O O O O Si Si Si O O O Si Si Si O O O O O O O Si O O O Si O O Si Si O O Hf Hf O Hf Hf O Hf O O O O O Hf O O O O Hf O O Hf Hf Hf Hf Hf O Hf O O Hf Hf O O O O O O O O Hf O O Hf O Hf O O O O O Hf O O Hf O O O O O Hf O O O O Hf O Hf O O O Hf O In Mg O O O O O O In O In In In O O Mg O O In", "tags": "1110001010101101001111000100110001011100111010110101001111011100011100002121211222111211111221211111222121112222222222212111111221222111211212221111111111111111111", "positions_angstrom": [[7.628, 1.034, 9.893], [1.467, 7.917, 9.967], [9.687, 8.571, 12.99], [3.056, 2.138, 5.419], [9.836, 2.84, 7.712], [6.588, 8.017, 8.669], [0.087, 7.374, 13.615], [6.633, 6.939, 7.465], [2.52, 9.168, 10.133], [5.746, 5.693, 6.977], [7.409, 4.68, 12.181], [9.728, 3.36, 6.158], [8.984, 9.536, 10.682], [6.69, 1.985, 12.223], [7.892, 8.933, 8.514], [1.656, 10.307, 10.832], [4.562, 0.267, 6.587], [6.863, 2.815, 7.652], [6.458, 6.752, 11.568], [1.865, 1.968, 12.257], [7.954, 3.662, 11.002], [6.442, 7.32, 10.082], [1.737, 2.535, 6.253], [1.404, 1.349, 7.329], [3.181, 6.99, 6.832], [1.88, 6.472, 9.379], [0.522, 5.616, 8.661], [4.098, 9.515, 7.453], [9.127, 9.887, 12.255], [3.221, 2.49, 14.62], [2.936, 9.624, 8.605], [5.341, 8.984, 8.342], [10.031, 4.957, 6.283], [10.133, 0.674, 12.271], [1.696, 6.51, 6.431], [0.88, 1.113, 11.3], [3.648, 8.842, 11.292], [3.453, 6.687, 12.732], [3.284, 7.019, 8.467], [5.412, 4.876, 8.338], [6.635, 0.92, 13.41], [0.425, 1.79, 9.878], [5.885, 5.215, 11.732], [1.871, 3.975, 7.022], [7.54, 4.309, 13.747], [6.883, 3.196, 6.057], [2.27, 5.752, 12.2], [2.002, 2.923, 13.578], [3.531, 8.483, 6.33], [2.438, 4.382, 13.009], [0.426, 2.668, 5.297], [4.148, 8.146, 12.7], [5.512, 3.273, 8.452], [0.095, 1.511, 8.285], [7.972, 6.271, 12.046], [9.692, 6.355, 14.529], [2.368, 5.518, 10.588], [0.837, 6.456, 12.508], [6.562, 4.777, 5.928], [5.154, 0.353, 13.409], [7.764, 10.244, 13.079], [8.464, 10.236, 9.312], [9.449, 0.382, 8.187], [4.343, 6.039, 6.252], [8.344, 2.953, 5.45], [7.041, 2.316, 10.702], [5.666, 2.744, 9.951], [5.745, 7.835, 12.526], [0.892, 5.282, 7.123], [4.426, 1.811, 6.21], [4.299, 2.592, 7.633], [5.72, 2.302, 5.362], [7.373, 1.756, 23.273], [0.366, 2.669, 19.584], [2.12, 0.612, 23.692], [0.388, 7.949, 19.525], [3.872, 1.763, 23.272], [5.604, 6.837, 19.753], [9.12, 0.121, 18.262], [2.117, 5.866, 23.7], [0.37, 3.016, 21.694], [9.12, 8.306, 23.642], [4.244, 6.772, 17.55], [3.863, 9.338, 18.114], [3.873, 2.773, 19.561], [5.625, 0.612, 23.696], [2.115, 5.034, 16.176], [3.869, 8.737, 14.208], [2.162, 1.625, 19.816], [7.346, 2.655, 19.646], [5.628, 9.392, 20.009], [0.368, 5.541, 21.885], [3.868, 7.016, 23.27], [2.182, 0.185, 18.328], [9.121, 9.674, 22.163], [5.67, 5.34, 18.263], [7.373, 7.962, 19.54], [5.566, 4.153, 20.009], [9.083, 5.332, 18.4], [9.115, 6.861, 19.824], [9.118, 5.864, 23.703], [0.369, 1.759, 23.273], [5.621, 9.677, 22.167], [9.128, 4.127, 20.048], [5.62, 5.868, 23.699], [2.222, 6.855, 19.527], [0.322, 4.003, 18.058], [2.094, 4.139, 19.982], [7.372, 0.291, 21.875], [5.619, 3.054, 23.647], [9.121, 3.051, 23.655], [2.119, 9.68, 22.164], [2.117, 8.307, 23.636], [0.369, 8.267, 21.683], [7.371, 7.013, 23.272], [0.369, 0.294, 21.877], [9.12, 4.423, 22.18], [7.379, 3.014, 21.694], [5.616, 8.308, 23.642], [2.1, 9.384, 20.013], [3.871, 8.268, 21.684], [0.374, 1.242, 18.077], [1.967, 5.284, 18.204], [0.472, 9.241, 17.974], [7.343, 1.411, 17.796], [5.582, 0.128, 18.305], [2.23, 0.047, 16.19], [7.375, 8.263, 21.686], [3.869, 5.54, 21.887], [9.171, 9.379, 19.936], [3.873, 0.294, 21.88], [5.62, 4.428, 22.177], [2.122, 3.054, 23.647], [5.425, 10.115, 16.228], [9.062, 1.587, 19.773], [9.157, 10.212, 16.209], [0.368, 7.015, 23.269], [7.396, 6.508, 17.986], [3.917, 7.986, 19.567], [9.119, 0.607, 23.693], [7.326, 9.355, 18.057], [7.372, 5.54, 21.886], [2.117, 4.427, 22.176], [3.872, 3.016, 21.69], [0.502, 9.508, 15.814], [3.791, 3.986, 15.933], [7.093, 1.43, 14.886], [3.906, 1.401, 17.966], [7.329, 3.99, 18.178], [0.259, 6.497, 17.959], [0.586, 3.041, 14.328], [5.765, 4.57, 16.134], [7.611, 5.972, 15.032], [8.803, 4.605, 16.275], [3.849, 0.418, 14.95], [4.78, 8.068, 16.025], [7.277, 3.036, 16.144], [6.754, 7.77, 15.377], [5.624, 1.593, 19.798], [7.35, 9.718, 15.692], [3.836, 4.16, 18.025], [1.149, 8.076, 14.595], [0.22, 4.683, 15.446]]}, "structure_after_r2SCAN": {"cell_angstrom": [10.5, 10.5, 29.0], "elements": "O O O O O Si Si O Si Si Si Si O O O O O O Si O O O Si O Si Si O Si Si O O O O O O Si O O O O Si O O O O Si Si Si O O O Si Si Si O O O O O O O Si O O O Si O O Si Si O O Hf Hf O Hf Hf O Hf O O O O O Hf O O O O Hf O O Hf Hf Hf Hf Hf O Hf O O Hf Hf O O O O O O O O Hf O O Hf O Hf O O O O O Hf O O Hf O O O O O Hf O O O O Hf O Hf O O O Hf O In Mg O O O O O O In O In In In O O Mg O O In", "tags": "1110001010101101001111000100110001011100111010110101001111011100011100002121211222111211111221211111222121112222222222212111111221222111211212221111111111111111111", "positions_angstrom": [[7.592, 0.978, 9.825], [1.501, 7.835, 10.01], [9.9, 8.493, 12.833], [3.056, 2.138, 5.419], [9.836, 2.84, 7.712], [6.588, 8.017, 8.669], [0.155, 7.196, 13.451], [6.633, 6.939, 7.465], [2.521, 9.121, 10.103], [5.746, 5.693, 6.977], [7.492, 4.618, 12.086], [9.728, 3.36, 6.158], [9.095, 9.526, 10.603], [6.82, 1.885, 12.161], [7.892, 8.933, 8.514], [1.58, 10.204, 10.778], [4.562, 0.267, 6.587], [6.863, 2.815, 7.652], [6.497, 6.681, 11.525], [2.0, 1.864, 12.103], [7.988, 3.61, 10.885], [6.458, 7.262, 10.048], [1.737, 2.535, 6.253], [1.404, 1.349, 7.329], [3.181, 6.99, 6.832], [1.902, 6.419, 9.358], [0.522, 5.616, 8.661], [4.098, 9.515, 7.453], [9.245, 9.808, 12.178], [3.343, 2.323, 14.438], [2.936, 9.624, 8.605], [5.341, 8.984, 8.342], [10.031, 4.957, 6.283], [10.182, 0.642, 12.263], [1.696, 6.51, 6.431], [0.904, 1.059, 11.248], [3.702, 8.854, 11.2], [3.467, 6.645, 12.539], [3.284, 7.019, 8.467], [5.412, 4.876, 8.338], [6.69, 0.716, 13.236], [0.429, 1.781, 9.865], [5.943, 5.14, 11.718], [1.871, 3.975, 7.022], [7.682, 4.189, 13.625], [6.883, 3.196, 6.057], [2.362, 5.6, 12.08], [2.148, 2.815, 13.412], [3.531, 8.483, 6.33], [2.696, 4.254, 12.877], [0.426, 2.668, 5.297], [4.178, 8.095, 12.572], [5.512, 3.273, 8.452], [0.095, 1.511, 8.285], [8.031, 6.21, 11.946], [9.66, 6.298, 14.374], [2.426, 5.379, 10.471], [0.861, 6.143, 12.429], [6.562, 4.777, 5.928], [5.212, 0.163, 13.16], [7.833, 10.045, 12.951], [8.479, 10.22, 9.284], [9.449, 0.382, 8.187], [4.343, 6.039, 6.252], [8.344, 2.953, 5.45], [7.059, 2.27, 10.636], [5.66, 2.72, 9.946], [5.771, 7.77, 12.45], [0.892, 5.282, 7.123], [4.426, 1.811, 6.21], [4.299, 2.592, 7.633], [5.72, 2.302, 5.362], [7.46, 1.334, 22.93], [0.458, 2.282, 19.249], [2.207, 0.19, 23.349], [0.475, 7.564, 19.181], [3.959, 1.341, 22.93], [5.71, 6.442, 19.426], [9.184, -0.245, 17.976], [2.204, 5.444, 23.357], [0.456, 2.594, 21.351], [9.207, 7.884, 23.299], [4.26, 6.366, 17.311], [3.914, 8.896, 17.711], [3.958, 2.387, 19.228], [5.712, 0.19, 23.353], [2.244, 4.873, 15.866], [3.841, 8.647, 14.065], [2.24, 1.238, 19.5], [7.439, 2.262, 19.295], [5.683, 8.984, 19.664], [0.454, 5.119, 21.543], [3.955, 6.594, 22.927], [2.256, -0.184, 18.019], [9.208, 9.252, 21.82], [5.747, 4.97, 17.951], [7.466, 7.563, 19.197], [5.679, 3.763, 19.658], [9.205, 4.943, 18.081], [9.2, 6.462, 19.482], [9.205, 5.442, 23.36], [0.456, 1.337, 22.93], [5.708, 9.255, 21.824], [9.179, 3.719, 19.697], [5.707, 5.446, 23.356], [2.29, 6.462, 19.246], [0.45, 3.645, 17.748], [2.224, 3.746, 19.65], [7.459, -0.131, 21.532], [5.706, 2.632, 23.304], [9.208, 2.629, 23.312], [2.206, 9.258, 21.821], [2.204, 7.885, 23.293], [0.456, 7.845, 21.34], [7.458, 6.591, 22.929], [0.456, -0.128, 21.534], [9.206, 4.001, 21.838], [7.466, 2.592, 21.351], [5.703, 7.886, 23.299], [2.212, 8.982, 19.673], [3.958, 7.846, 21.341], [0.446, 0.859, 17.767], [2.099, 4.933, 17.898], [0.571, 8.86, 17.644], [7.438, 0.937, 17.62], [5.698, -0.218, 18.03], [2.276, -0.156, 15.901], [7.462, 7.841, 21.343], [3.956, 5.118, 21.544], [9.246, 8.97, 19.606], [3.96, -0.128, 21.537], [5.707, 4.006, 21.835], [2.209, 2.632, 23.304], [5.494, 9.91, 15.978], [9.172, 1.2, 19.485], [9.213, 9.92, 15.903], [0.455, 6.593, 22.926], [7.497, 6.118, 17.614], [3.994, 7.582, 19.231], [9.206, 0.185, 23.35], [7.404, 8.923, 17.706], [7.459, 5.118, 21.543], [2.204, 4.005, 21.833], [3.959, 2.594, 21.348], [0.577, 9.288, 15.52], [3.93, 3.892, 15.572], [7.098, 1.215, 14.727], [3.993, 0.988, 17.695], [7.394, 3.553, 17.753], [0.358, 6.126, 17.624], [0.704, 2.984, 14.079], [5.872, 4.458, 15.792], [7.631, 5.853, 15.015], [8.956, 4.391, 15.999], [3.953, 0.272, 14.768], [4.699, 7.86, 15.852], [7.418, 2.946, 15.655], [6.653, 7.582, 15.154], [5.7, 1.219, 19.522], [7.38, 9.424, 15.488], [3.948, 3.759, 17.654], [1.279, 7.764, 14.441], [0.336, 4.659, 15.144]]}, "run_times": ["melt and quench of 2 cells with the learned potential PET-MAD, 64 runs (163 atoms): 2,043 to 5,865 s each on 4 vCPUs (AMD EPYC, Intel Xeon).", "r²SCAN relaxation, 128 runs (163 atoms): 87 to 713 s each on 16 vCPUs (AMD EPYC, Intel Xeon).", "HSE06 single point, 4 runs (163 atoms): 634 to 851 s each on 16 vCPUs (AMD EPYC, Intel Xeon)."]}